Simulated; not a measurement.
{"formula": "Li2Mg3Pt2Ga", "space_group": "P-4m2", "property": "relaxed structure and formation energy", "method": {"name": "r²SCAN", "program": "our DFT code", "known_error": "On alloys and other crystals with few anions or none in our tests, it missed measured formation enthalpies by 0.05 eV per atom and volumes by 1.5% on average. Its competing phases and elements may have used any of our builds. Put on one zero, their energies agreed within 0.13 meV per atom in nine of ten, but about one magnetic run in fifty ended in another state."}, "notes": ["A learned potential took the relaxation's first steps, and DFT finished it. No distortion of lower symmetry was looked for, except any that an order of spins or orbitals brings, so the crystal may be unstable against one.", "The values with spin–orbit coupling rest on a further run, with no atom moved. All the others leave it out. In our tests on six compounds, our DFT code and VASP differed by 0.01 eV per atom on average in the coupling's effect on the formation energy.", "The hull is built from a list of measured and predicted phases of these elements, in the same method. Most of those were relaxed by a learned potential and then loosely by DFT, which in a few left the potential's cell as it was.", "In our tests the cohesive energies of 22 transition metals missed by 0.4 eV per atom on average, and a compound carries its elements' errors in proportion.", "The states at the Fermi level are averaged over about 0.1 eV.", "A label such as Mg1 counts that element's sites, in the structure's order.", "The formation energy is relative to bcc Li, hcp Mg, fcc Pt and α-Ga.", "Our list of phases has no other structure of this formula, so none was compared."], "structure": {"cell": {"a": 4.442, "c": 6.305}, "sites": [["Li", "2g", 0, 0.5, 0.2638], ["Mg", "1a", 0, 0, 0], ["Mg", "1b", 0.5, 0.5, 0], ["Mg", "1c", 0.5, 0.5, 0.5], ["Pt", "2g", 0, 0.5, 0.7371], ["Ga", "1d", 0, 0, 0.5]], "relaxed_in": "r²SCAN", "before_relaxation": {"source": "a calculated one from the Open Quantum Materials Database", "space_group": "P-4m2", "cell": {"a": 4.466, "c": 6.334}, "sites": [["Li", "2g", 0, 0.5, 0.26], ["Mg", "1a", 0, 0, 0], ["Mg", "1b", 0.5, 0.5, 0], ["Mg", "1c", 0.5, 0.5, 0.5], ["Pt", "2g", 0, 0.5, 0.7384], ["Ga", "1d", 0, 0, 0.5]]}}, "values": {"formation_energy_eV_per_atom": -0.689, "energy_above_hull_meV_per_atom": 0, "cohesive_energy_eV_per_atom": 3.5, "band_gap_eV": 0.0, "states_at_fermi_level_per_eV_per_atom": 0.32, "unenhanced_sommerfeld_coefficient_mJ_per_K2_per_mol_of_atoms": 0.77, "density_g_per_cm3": 7.3, "volume_Å3_per_atom": 15.55, "magnetic_order": "none", "formation_energy_with_spin_orbit_eV_per_atom": -0.674, "band_gap_with_spin_orbit_eV": 0.0, "states_at_fermi_level_with_spin_orbit_per_eV_per_atom": 0.32, "dimensions_of_bonding": 3, "is_polar": false, "nearest_neighbours_Å": {"Li–Ga": 2.67, "Li–Mg": 2.67, "Mg–Pt": 2.68}, "neighbours": {"Li": "6 Mg (2 at 2.67 and 4 at 2.77 Å), 2 Ga at 2.67 Å and 5 Pt (1 at 2.98 and 4 at 3.14 Å)", "Mg1": "4 Pt at 2.77 Å, 4 Li at 2.77 Å, 4 Mg at 3.14 Å and 2 Ga at 3.15 Å", "Mg2": "4 Pt at 2.77 Å, 4 Li at 2.77 Å and 6 Mg (4 at 3.14 and 2 at 3.15 Å)", "Mg3": "4 Li at 2.67 Å, 4 Pt at 2.68 Å, 4 Ga at 3.14 Å and 2 Mg at 3.15 Å", "Pt": "6 Mg (2 at 2.68 and 4 at 2.77 Å), 2 Ga at 2.68 Å and 5 Li (1 at 2.98 and 4 at 3.14 Å)", "Ga": "4 Li at 2.67 Å, 4 Pt at 2.68 Å and 6 Mg (4 at 3.14 and 2 at 3.15 Å)"}, "lowest_mixture_of_other_formulas": [{"formula": "LiMg2Pt", "space_group": "Fm-3m", "share_of_atoms": 0.5, "formation_energy_eV_per_atom": -0.654, "structure_is_from": "the Materials Project"}, {"formula": "LiMgPtGa", "space_group": "F-43m", "share_of_atoms": 0.5, "formation_energy_eV_per_atom": -0.72, "structure_is_from": "OQMD"}], "energy_above_that_mixture_meV_per_atom": -2}, "notes_on_the_results": {"notes": ["The relaxed crystal is itself among the listed phases, one from OQMD.", "No lower state came from starting with parallel or opposed spins."]}, "run_times": {"relaxation_and_ground_state": ["The learned potential PET-MAD, first guess at the structure, which DFT may not use (8 atoms): 10 s on 4 vCPUs (Intel Xeon).", "Our DFT code, r²SCAN single point, 8 runs: from 9 s (8 atoms, 256 k-points, light settings) to 51 s (16 atoms, 128 k-points, spin-polarised, light settings) on 4 vCPUs (Intel Xeon), summing to 3.9 min.", "Our DFT code, r²SCAN single point, 2 runs (16 atoms, 128 k-points, spin-polarised, light settings): 11 s each on 16 vCPUs (Intel Xeon).", "Our DFT code, r²SCAN relaxation (8 atoms, 294 k-points, 4 steps): 21 s on 4 vCPUs (Intel Xeon).", "Our DFT code, r²SCAN single point with band energies (8 atoms, 392 k-points, bands at 186 k-points): 25 s on 4 vCPUs (Intel Xeon).", "Our DFT code, r²SCAN single point with density of states (8 atoms, 245 k-points, 1,960-point k-mesh for the density of states): 15 s on 4 vCPUs (Intel Xeon).", "Our DFT code, r²SCAN+SOC single point with density of states (8 atoms, 245 k-points, 1,960-point k-mesh for the density of states): 72 s on 16 vCPUs (Intel Xeon).", "Together these used 46 vCPU-minutes."]}}